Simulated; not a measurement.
{"formula": "C16H14CuO6", "space_group": "P2_1/c", "property": "Bader charges", "method": {"name": "r²SCAN+rVV10, with Bader's analysis of the density", "program": "our DFT code", "known_error": "In our tests on over 100 crystals, our DFT code's and VASP's mean charges of an element differed by 0.01 e in the median, and by about 0.3 e at most, in perchlorates, where our DFT code's match a calculation with all the electrons."}, "notes": ["Sites are numbered by element in the order of the structure's list, and are given only where an element's atoms differ by 0.05 e or more.", "A Bader charge is not an oxidation state: in a salt it's usually smaller, and in an alloy it also counts how the atoms share the space.", "Our own script averages the atoms' charges, and gives any maximum of the density on a bond between two like atoms of a non-metal or metalloid to those atoms.", "The remaining notes are on the crystal's structure and ground state.", "r²SCAN binds monovalent Cu in oxides too weakly against divalent Cu and the metal, by about 0.1 eV for each Cu atom in our test against measurement. So it makes Cu₂O unstable against CuO and Cu, though the real one is stable.", "Without a U, the gap in r²SCAN+rVV10 of a compound with moments on an open d shell can be several times too narrow.", "r²SCAN+rVV10 can choose the wrong magnetic order, or give one to a crystal that really has none."], "caution": "The crystal's structure or ground state is in some doubt; see the notes after the results.", "structure": {"cell": {"a": 15.272, "b": 4.831, "c": 9.306, "beta": 101.71}, "sites": [["Cu", "2a", 0, 0, 0], ["H", "4e", 0.0761, 0.0754, 0.6262], ["H", "4e", 0.1283, 0.2615, 0.3386], ["H", "4e", 0.2194, 0.7479, 0.5976], ["H", "4e", 0.2751, 0.1242, 0.9322], ["H", "4e", 0.3804, 0.6721, 0.1196], ["H", "4e", 0.4375, 0.2046, 0.9554], ["H", "4e", 0.4906, 0.5593, 0.799], ["C", "4e", 0.0916, 0.6515, 0.7732], ["C", "4e", 0.1385, 0.119, 0.2527], ["C", "4e", 0.237, 0.0692, 0.2642], ["C", "4e", 0.267, 0.63, 0.6767], ["C", "4e", 0.2987, 0.2212, 0.3645], ["C", "4e", 0.358, 0.6739, 0.689], ["C", "4e", 0.3899, 0.1753, 0.3773], ["C", "4e", 0.4196, 0.5224, 0.7895], ["O", "4e", 0.0375, 0.7472, 0.1598], ["O", "4e", 0.0983, 0.2369, 0.1109], ["O", "4e", 0.1085, 0.7313, 0.393]], "relaxed_in": "r²SCAN+rVV10", "starting_structure": "a measured one from the Crystallography Open Database"}, "values": {"mean_charges_e": {"Cu": 1.28, "H": 0.15, "C": 0.24, "O": -1.21}, "charges_of_unlike_sites_e": {"H1": 0.65, "H2": 0.12, "H3": 0.1, "H4": 0.07, "H5": 0.05, "H6": 0.04, "H7": 0.05, "C1": 1.71, "C2": 0.44, "C3": -0.02, "C4": -0.05, "C5": -0.03, "C6": -0.04, "C7": -0.05, "C8": -0.05, "O1": -1.23, "O2": -1.14, "O3": -1.26}, "mean_basin_volumes_Å3": {"Cu": 9.3, "H": 5.8, "C": 10.0, "O": 14.1}}, "ground_state": {"method": "r²SCAN+rVV10", "program": "our DFT code", "energy_above_hull_meV_per_atom": 205, "magnetic_order": "ferromagnetic", "kind_of_order_is_decided_in_this_method": false}, "notes_on_the_results": {"notes": ["The remaining notes are on the crystal's structure and ground state.", "The magnetic order is undecided, since the lowest states are too close to rank with confidence."]}, "run_times": {"this_property": ["Our DFT code, r²SCAN+rVV10 single point with Bader charges (74 atoms, 60 k-points, spin-polarised): 97 s on 16 vCPUs (AMD EPYC)."]}}